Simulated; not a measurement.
{"material": "amorphous Lu₁O₁.₂₉N₀.₁₄ on GaN", "family": "amorphous insulators on GaN and silicon carbide", "design": {"channel": "GaN", "host": "Lu", "guest": null, "share": 0.3, "nitrogen": 0.1}, "what": "one periodic stack of amorphous Lu₁O₁.₂₉N₀.₁₄ and GaN(0001), with two interfaces", "formula": "Ga120Lu43H18N127O63", "method": "Quenched from the melt with the learned potential PET-MAD, and partly relaxed in r²SCAN with the channel's inner planes held. The barriers use this stack's line-up, HSE06 edges for the channel, and dielectric-dependent PBE0 edges for the vibrating glass. The channel is two mirrored halves, whose backs are capped with hydrogen and face each other across a gap.", "check_against_measurements": {"summary": "Barriers for holes were compared with 18 photoemission values from three groups, mostly of simple oxides on GaN. A change of insulator within one group's values was 0.63 eV off, against 1.03 eV for predicting no change, but among the metal oxides alone it was hardly better than predicting no change. Barriers for electrons failed the same check (1.6 eV off, no better than no change), and oxynitrides, the interface's own dipole and the other properties are unchecked.", "properties": {"barrier for holes": {"bar": "missed, with an error in a change of 0.63 eV, where 0.5 was allowed and predicting no change gives 1.03", "least_change_taken_as_resolved": "0.65 eV"}}, "failed": {"barrier for electrons": "an error in a change of 1.63 eV, against a bar of 0.50 and 1.60 for predicting no change"}}, "known_limit": "Against 12 measured cases on GaN and SiC, ten of this method's conduction edges were within about 0.8 eV, as often high as low. MgO's was about 3 eV too low, and that of an oxide of Al and Ti 1.5 eV too high. So a change in the barrier for electrons between insulators was no better than predicting none.", "caveats": ["By our own rule, a cell is partly crystallised if its cations' strongest Bragg peak is over half a perfect crystal's. Glassy ones have 0.15 to 0.4 of it, and some lie between.", "The hybrid's gaps of these glasses can miss those of real films by about 2 eV either way. Silica's is 9.9 eV against a measured 8.9 (Afanas'ev and Stesmans, 2000), and MgO's barriers on GaN are 2.3 eV for holes and 0.1 for electrons, against a measured 1.2 and 2.8 (Supardan and colleagues, 2019)."], "quench_ps": 13.8, "partly_crystallised": false, "strongest_bragg_peak_of_the_cations": 0.211, "barriers_ev": {"electrons": 0.957, "holes": 0.06}, "r2scan_gap_at_one_k_point_ev": 1.177, "largest_force_left_ev_angstrom": 0.067, "structure_from_learned_potential": {"lattice_angstrom": [[9.567, 5.524, 0.0], [-9.567, 5.524, 0.0], [0.0, 0.0, 45.642]], "sites_fractional": [["Ga", 0.0038, 0.5062, 0.6146], ["Ga", 0.1665, 0.8342, 0.6181], ["Ga", 0.9996, 0.9991, 0.6153], ["Ga", 0.173, 0.332, 0.6155], ["Ga", 0.3251, 0.6631, 0.6127], ["Ga", 0.3313, 0.1678, 0.6138], ["Ga", 0.5045, 0.4989, 0.615], ["Ga", 0.66, 0.8344, 0.616], ["Ga", 0.4935, 0.9946, 0.6128], ["Ga", 0.6618, 0.3255, 0.6154], ["Ga", 0.8305, 0.6704, 0.6145], ["Ga", 0.8387, 0.1698, 0.6053], ["N", 0.1625, 0.67, 0.5992], ["N", 0.3325, 0.0018, 0.6002], ["N", 0.1631, 0.1642, 0.6003], ["N", 0.3363, 0.4989, 0.6009], ["N", 0.4957, 0.8302, 0.6], ["N", 0.5018, 0.3319, 0.6001], ["N", 0.6655, 0.6718, 0.601], ["N", 0.8304, 0.9975, 0.6009], ["N", 0.666, 0.1624, 0.6001], ["N", 0.8289, 0.4981, 0.6024], ["N", 0.998, 0.8332, 0.6009], ["N", 0.0065, 0.3378, 0.6008], ["Ga", 0.1664, 0.6685, 0.5574], ["Ga", 0.3318, 0.9995, 0.5579], ["Ga", 0.1662, 0.1662, 0.5578], ["Ga", 0.3344, 0.5001, 0.558], ["Ga", 0.4998, 0.8327, 0.5575], ["Ga", 0.5, 0.3331, 0.5577], ["Ga", 0.6664, 0.6671, 0.558], ["Ga", 0.8329, 0.9966, 0.557], ["Ga", 0.6642, 0.1662, 0.5565], ["Ga", 0.8326, 0.5, 0.5586], ["Ga", 0.0008, 0.8332, 0.5584], ["Ga", 0.0039, 0.337, 0.5569], ["N", 0.0, 0.5, 0.5438], ["N", 0.1667, 0.8333, 0.5438], ["N", 0.0, 0.0, 0.5438], ["N", 0.1667, 0.3333, 0.5438], ["N", 0.3333, 0.6667, 0.5438], ["N", 0.3333, 0.1667, 0.5438], ["N", 0.5, 0.5, 0.5438], ["N", 0.6667, 0.8333, 0.5438], ["N", 0.5, 0.0, 0.5438], ["N", 0.6667, 0.3333, 0.5438], ["N", 0.8333, 0.6667, 0.5438], ["N", 0.8333, 0.1667, 0.5438], ["Ga", 0.0, 0.5, 0.5009], ["Ga", 0.1667, 0.8333, 0.5009], ["Ga", 0.0, 0.0, 0.5009], ["Ga", 0.1667, 0.3333, 0.5009], ["Ga", 0.3333, 0.6667, 0.5009], ["Ga", 0.3333, 0.1667, 0.5009], ["Ga", 0.5, 0.5, 0.5009], ["Ga", 0.6667, 0.8333, 0.5009], ["Ga", 0.5, 0.0, 0.5009], ["Ga", 0.6667, 0.3333, 0.5009], ["Ga", 0.8333, 0.6667, 0.5009], ["Ga", 0.8333, 0.1667, 0.5009], ["N", 0.1667, 0.6667, 0.4869], ["N", 0.3333, 1.0, 0.4869], ["N", 0.1667, 0.1667, 0.4869], ["N", 0.3333, 0.5, 0.4869], ["N", 0.5, 0.8333, 0.4869], ["N", 0.5, 0.3333, 0.4869], ["N", 0.6667, 0.6667, 0.4869], ["N", 0.8333, 1.0, 0.4869], ["N", 0.6667, 0.1667, 0.4869], ["N", 0.8333, 0.5, 0.4869], ["N", 0.0, 0.8333, 0.4869], ["N", 1.0, 0.3333, 0.4869], ["Ga", 0.1667, 0.6667, 0.444], ["Ga", 0.3333, 1.0, 0.444], ["Ga", 0.1667, 0.1667, 0.444], ["Ga", 0.3333, 0.5, 0.444], ["Ga", 0.5, 0.8333, 0.444], ["Ga", 0.5, 0.3333, 0.444], ["Ga", 0.6667, 0.6667, 0.444], ["Ga", 0.8333, 1.0, 0.444], ["Ga", 0.6667, 0.1667, 0.444], ["Ga", 0.8333, 0.5, 0.444], ["Ga", 0.0, 0.8333, 0.444], ["Ga", 1.0, 0.3333, 0.444], ["N", 0.0, 0.5, 0.43], ["N", 0.1667, 0.8333, 0.43], ["N", 0.0, 0.0, 0.43], ["N", 0.1667, 0.3333, 0.43], ["N", 0.3333, 0.6667, 0.43], ["N", 0.3333, 0.1667, 0.43], ["N", 0.5, 0.5, 0.43], ["N", 0.6667, 0.8333, 0.43], ["N", 0.5, 0.0, 0.43], ["N", 0.6667, 0.3333, 0.43], ["N", 0.8333, 0.6667, 0.43], ["N", 0.8333, 0.1667, 0.43], ["Ga", 0.0, 0.5, 0.3871], ["Ga", 0.1667, 0.8333, 0.3871], ["Ga", 0.0, 0.0, 0.3871], ["Ga", 0.1667, 0.3333, 0.3871], ["Ga", 0.3333, 0.6667, 0.3871], ["Ga", 0.3333, 0.1667, 0.3871], ["Ga", 0.5, 0.5, 0.3871], ["Ga", 0.6667, 0.8333, 0.3871], ["Ga", 0.5, 0.0, 0.3871], ["Ga", 0.6667, 0.3333, 0.3871], ["Ga", 0.8333, 0.6667, 0.3871], ["Ga", 0.8333, 0.1667, 0.3871], ["N", 0.1667, 0.6667, 0.3731], ["N", 0.3333, 1.0, 0.3731], ["N", 0.1667, 0.1667, 0.3731], ["N", 0.3333, 0.5, 0.3731], ["N", 0.5, 0.8333, 0.3731], ["N", 0.5, 0.3333, 0.3731], ["N", 0.6667, 0.6667, 0.3731], ["N", 0.8333, 1.0, 0.3731], ["N", 0.6667, 0.1667, 0.3731], ["N", 0.8333, 0.5, 0.3731], ["N", 0.0, 0.8333, 0.3731], ["N", 1.0, 0.3333, 0.3731], ["H", 0.3333, 1.0, 0.3507], ["H", 0.1667, 0.1667, 0.3507], ["H", 0.3333, 0.5, 0.3507], ["H", 0.5, 0.8333, 0.3507], ["H", 0.6667, 0.6667, 0.3507], ["H", 0.6667, 0.1667, 0.3507], ["H", 0.8333, 0.5, 0.3507], ["H", 0.0, 0.8333, 0.3507], ["H", 1.0, 0.3333, 0.3507], ["Ga", 0.0018, 0.4994, 0.9985], ["Ga", 0.1609, 0.8262, 0.0003], ["Ga", 0.9988, 0.9982, 0.0091], ["Ga", 0.1644, 0.3338, 0.0043], ["Ga", 0.3347, 0.6649, 0.0007], ["Ga", 0.3347, 0.1695, 0.0011], ["Ga", 0.4985, 0.497, 0.0006], ["Ga", 0.664, 0.8295, 0.9996], ["Ga", 0.4866, 0.992, 0.9969], ["Ga", 0.6663, 0.3336, 0.9966], ["Ga", 0.8285, 0.6637, 0.0001], ["Ga", 0.8238, 0.1634, 0.999], ["N", 0.1661, 0.6635, 0.0143], ["N", 0.3251, 0.9972, 0.014], ["N", 0.1662, 0.1652, 0.0156], ["N", 0.3336, 0.4986, 0.0156], ["N", 0.4999, 0.8332, 0.0139], ["N", 0.503, 0.3326, 0.0143], ["N", 0.664, 0.6648, 0.0143], ["N", 0.8313, 0.0003, 0.0142], ["N", 0.6578, 0.1631, 0.012], ["N", 0.8331, 0.498, 0.0127], ["N", 0.9957, 0.8293, 0.0149], ["N", 0.9918, 0.3295, 0.0139], ["Ga", 0.1667, 0.6657, 0.0569], ["Ga", 0.3332, 0.9995, 0.0565], ["Ga", 0.1689, 0.1681, 0.0587], ["Ga", 0.3347, 0.5011, 0.0577], ["Ga", 0.4998, 0.8337, 0.0564], ["Ga", 0.5017, 0.3337, 0.0568], ["Ga", 0.6663, 0.6665, 0.0569], ["Ga", 0.8306, 0.0003, 0.0578], ["Ga", 0.6643, 0.1664, 0.0556], ["Ga", 0.8329, 0.4987, 0.056], ["Ga", 0.9999, 0.8305, 0.0581], ["Ga", 0.9976, 0.3331, 0.0569], ["N", 0.0, 0.5, 0.0709], ["N", 0.1667, 0.8333, 0.0709], ["N", 0.0, 0.0, 0.0709], ["N", 0.1667, 0.3333, 0.0709], ["N", 0.3333, 0.6667, 0.0709], ["N", 0.3333, 0.1667, 0.0709], ["N", 0.5, 0.5, 0.0709], ["N", 0.6667, 0.8333, 0.0709], ["N", 0.5, 0.0, 0.0709], ["N", 0.6667, 0.3333, 0.0709], ["N", 0.8333, 0.6667, 0.0709], ["N", 0.8333, 0.1667, 0.0709], ["Ga", 0.0, 0.5, 0.1138], ["Ga", 0.1667, 0.8333, 0.1138], ["Ga", 0.0, 0.0, 0.1138], ["Ga", 0.1667, 0.3333, 0.1138], ["Ga", 0.3333, 0.6667, 0.1138], ["Ga", 0.3333, 0.1667, 0.1138], ["Ga", 0.5, 0.5, 0.1138], ["Ga", 0.6667, 0.8333, 0.1138], ["Ga", 0.5, 0.0, 0.1138], ["Ga", 0.6667, 0.3333, 0.1138], ["Ga", 0.8333, 0.6667, 0.1138], ["Ga", 0.8333, 0.1667, 0.1138], ["N", 0.1667, 0.6667, 0.1278], ["N", 0.3333, 1.0, 0.1278], ["N", 0.1667, 0.1667, 0.1278], ["N", 0.3333, 0.5, 0.1278], ["N", 0.5, 0.8333, 0.1278], ["N", 0.5, 0.3333, 0.1278], ["N", 0.6667, 0.6667, 0.1278], ["N", 0.8333, 1.0, 0.1278], ["N", 0.6667, 0.1667, 0.1278], ["N", 0.8333, 0.5, 0.1278], ["N", 0.0, 0.8333, 0.1278], ["N", 1.0, 0.3333, 0.1278], ["Ga", 0.1667, 0.6667, 0.1707], ["Ga", 0.3333, 1.0, 0.1707], ["Ga", 0.1667, 0.1667, 0.1707], ["Ga", 0.3333, 0.5, 0.1707], ["Ga", 0.5, 0.8333, 0.1707], ["Ga", 0.5, 0.3333, 0.1707], ["Ga", 0.6667, 0.6667, 0.1707], ["Ga", 0.8333, 1.0, 0.1707], ["Ga", 0.6667, 0.1667, 0.1707], ["Ga", 0.8333, 0.5, 0.1707], ["Ga", 0.0, 0.8333, 0.1707], ["Ga", 1.0, 0.3333, 0.1707], ["N", 0.0, 0.5, 0.1847], ["N", 0.1667, 0.8333, 0.1847], ["N", 0.0, 0.0, 0.1847], ["N", 0.1667, 0.3333, 0.1847], ["N", 0.3333, 0.6667, 0.1847], ["N", 0.3333, 0.1667, 0.1847], ["N", 0.5, 0.5, 0.1847], ["N", 0.6667, 0.8333, 0.1847], ["N", 0.5, 0.0, 0.1847], ["N", 0.6667, 0.3333, 0.1847], ["N", 0.8333, 0.6667, 0.1847], ["N", 0.8333, 0.1667, 0.1847], ["Ga", 0.0, 0.5, 0.2276], ["Ga", 0.1667, 0.8333, 0.2276], ["Ga", 0.0, 0.0, 0.2276], ["Ga", 0.1667, 0.3333, 0.2276], ["Ga", 0.3333, 0.6667, 0.2276], ["Ga", 0.3333, 0.1667, 0.2276], ["Ga", 0.5, 0.5, 0.2276], ["Ga", 0.6667, 0.8333, 0.2276], ["Ga", 0.5, 0.0, 0.2276], ["Ga", 0.6667, 0.3333, 0.2276], ["Ga", 0.8333, 0.6667, 0.2276], ["Ga", 0.8333, 0.1667, 0.2276], ["N", 0.1667, 0.6667, 0.2416], ["N", 0.3333, 1.0, 0.2416], ["N", 0.1667, 0.1667, 0.2416], ["N", 0.3333, 0.5, 0.2416], ["N", 0.5, 0.8333, 0.2416], ["N", 0.5, 0.3333, 0.2416], ["N", 0.6667, 0.6667, 0.2416], ["N", 0.8333, 1.0, 0.2416], ["N", 0.6667, 0.1667, 0.2416], ["N", 0.8333, 0.5, 0.2416], ["N", 0.0, 0.8333, 0.2416], ["N", 1.0, 0.3333, 0.2416], ["H", 0.3333, 1.0, 0.264], ["H", 0.1667, 0.1667, 0.264], ["H", 0.3333, 0.5, 0.264], ["H", 0.5, 0.8333, 0.264], ["H", 0.6667, 0.6667, 0.264], ["H", 0.6667, 0.1667, 0.264], ["H", 0.8333, 0.5, 0.264], ["H", 0.0, 0.8333, 0.264], ["H", 1.0, 0.3333, 0.264], ["N", 0.6598, 0.0846, 0.7145], ["Lu", 0.8211, 0.8168, 0.9307], ["O", 0.6742, 0.0063, 0.7741], ["O", 0.001, 0.9291, 0.8675], ["Lu", 0.6221, 0.975, 0.9362], ["O", 0.2392, 0.1399, 0.7668], ["Lu", 0.3268, 0.4123, 0.8188], ["O", 0.7695, 0.3148, 0.8203], ["O", 0.3436, 0.1961, 0.6536], ["O", 0.855, 0.6835, 0.9005], ["O", 0.4863, 0.4773, 0.9609], ["O", 0.6401, 0.8456, 0.6572], ["Lu", 0.7903, 0.7692, 0.8616], ["O", 0.1933, 0.3331, 0.6557], ["O", 0.5168, 0.6107, 0.8369], ["Lu", 0.7572, 0.9608, 0.7323], ["Lu", 0.0155, 0.9752, 0.7561], ["O", 0.5472, 0.497, 0.654], ["Lu", 0.4763, 0.6381, 0.8813], ["Lu", 0.6063, 0.1188, 0.8009], ["O", 0.9345, 0.2533, 0.6831], ["O", 0.2258, 0.335, 0.7136], ["O", 0.3513, 0.1379, 0.8998], ["Lu", 0.4956, 0.3292, 0.9323], ["O", 0.1422, 0.2955, 0.9059], ["Lu", 0.4394, 0.8028, 0.6796], ["O", 0.4021, 0.5836, 0.6891], ["Lu", 0.2755, 0.0027, 0.7392], ["Lu", 0.3938, 0.3611, 0.6848], ["O", 0.6013, 0.5642, 0.7803], ["N", 0.4473, 0.9635, 0.9568], ["O", 0.3269, 0.6396, 0.9607], ["O", 0.771, 0.9072, 0.8314], ["Lu", 0.7552, 0.6337, 0.7443], ["O", 0.1816, 0.5461, 0.7279], ["Lu", 0.0113, 0.7512, 0.8029], ["O", 0.1153, 0.6313, 0.7953], ["O", 0.3387, 0.1826, 0.9607], ["Lu", 0.1569, 0.1224, 0.8871], ["N", 0.6748, 0.8321, 0.8941], ["O", 0.0474, 0.9619, 0.8027], ["O", 0.9774, 0.001, 0.6554], ["Lu", 0.355, 0.0399, 0.6764], ["O", 0.0124, 0.5104, 0.9577], ["Lu", 0.9853, 0.4048, 0.8082], ["O", 0.6811, 0.294, 0.6555], ["Lu", 0.7521, 0.2979, 0.7357], ["O", 0.9218, 0.1902, 0.8628], ["Lu", 0.1009, 0.3198, 0.7519], ["Lu", 0.3936, 0.5806, 0.737], ["Lu", 0.7037, 0.0137, 0.8648], ["O", 0.6783, 0.3594, 0.9544], ["O", 0.4152, 0.2004, 0.7157], ["O", 0.2329, 0.8456, 0.9012], ["Lu", 0.1946, 0.6765, 0.9335], ["O", 0.1356, 0.8066, 0.9602], ["O", 0.3103, 0.423, 0.7722], ["Lu", 0.6358, 0.6768, 0.6822], ["O", 0.0379, 0.2474, 0.7971], ["O", 0.0205, 0.0126, 0.929], ["Lu", 0.2835, 0.9919, 0.9399], ["O", 0.5483, 0.5069, 0.722], ["O", 0.8647, 0.6469, 0.8377], ["O", 0.0139, 0.5514, 0.8974], ["O", 0.6861, 0.8442, 0.9599], ["O", 0.7978, 0.8375, 0.7669], ["Lu", 0.3292, 0.8018, 0.8096], ["Lu", 0.3176, 0.47, 0.9372], ["O", 0.207, 0.198, 0.8422], ["Lu", 0.6874, 0.4533, 0.8073], ["O", 0.0706, 0.8131, 0.7537], ["O", 0.8155, 0.8054, 0.7104], ["O", 0.5018, 0.9965, 0.6539], ["Lu", 0.0436, 0.741, 0.8744], ["O", 0.2823, 0.5868, 0.9013], ["Lu", 0.4449, 0.3304, 0.7574], ["O", 0.8239, 0.6744, 0.6561], ["Lu", 0.7216, 0.1307, 0.6709], ["O", 0.9398, 0.3749, 0.7611], ["Lu", 0.1622, 0.4831, 0.6799], ["N", 0.5136, 0.9619, 0.8372], ["O", 0.006, 0.5066, 0.6548], ["Lu", 0.033, 0.5966, 0.7472], ["N", 0.846, 0.5131, 0.7175], ["Lu", 0.9998, 0.1835, 0.9396], ["O", 0.2902, 0.6598, 0.6516], ["O", 0.1242, 0.0096, 0.71], ["Lu", 0.9853, 0.0884, 0.8282], ["Lu", 0.9987, 0.849, 0.6794], ["O", 0.4496, 0.301, 0.8096], ["O", 0.4311, 0.7329, 0.777], ["Lu", 0.4019, 0.9957, 0.8742], ["Lu", 0.2749, 0.083, 0.8096], ["O", 0.8321, 0.6727, 0.9601], ["O", 0.159, 0.3194, 0.9647], ["N", 0.3804, 0.9807, 0.7807], ["N", 0.176, 0.8649, 0.6577], ["Lu", 0.8588, 0.5311, 0.934], ["O", 0.2032, 0.866, 0.8377], ["O", 0.6201, 0.2946, 0.7689], ["O", 0.1776, 0.4737, 0.838], ["O", 0.8077, 0.1425, 0.9578], ["Lu", 0.0838, 0.4137, 0.8786], ["Lu", 0.4871, 0.9151, 0.7473], ["Lu", 0.827, 0.4929, 0.6715], ["O", 0.9685, 0.1171, 0.734], ["O", 0.4642, 0.4683, 0.9034], ["O", 0.5887, 0.0565, 0.8966], ["Lu", 0.6256, 0.7681, 0.7972], ["Lu", 0.0619, 0.1621, 0.688], ["O", 0.857, 0.5789, 0.7786], ["O", 0.3464, 0.8892, 0.7119], ["O", 0.55, 0.7884, 0.7214]]}, "structure_after_r2scan": {"lattice_angstrom": [[9.567, 5.524, 0.0], [-9.567, 5.524, 0.0], [0.0, 0.0, 45.642]], "sites_fractional": [["Ga", 0.0072, 0.5076, 0.6148], ["Ga", 0.1696, 0.8354, 0.618], ["Ga", 0.0028, 0.0006, 0.6152], ["Ga", 0.1765, 0.3344, 0.6155], ["Ga", 0.3285, 0.665, 0.6128], ["Ga", 0.335, 0.1712, 0.6142], ["Ga", 0.5084, 0.5017, 0.6154], ["Ga", 0.6635, 0.8374, 0.616], ["Ga", 0.497, 0.9974, 0.6133], ["Ga", 0.6654, 0.328, 0.6158], ["Ga", 0.8339, 0.6729, 0.6145], ["Ga", 0.8413, 0.1721, 0.6067], ["N", 0.1657, 0.6709, 0.5991], ["N", 0.3358, 0.0045, 0.6004], ["N", 0.1666, 0.1664, 0.6002], ["N", 0.3401, 0.5013, 0.6008], ["N", 0.4987, 0.8329, 0.6001], ["N", 0.5055, 0.3347, 0.6002], ["N", 0.6688, 0.6744, 0.6009], ["N", 0.8337, 0.0003, 0.6009], ["N", 0.6688, 0.165, 0.6], ["N", 0.8324, 0.5004, 0.6023], ["N", 0.0013, 0.8351, 0.6007], ["N", 0.0092, 0.3393, 0.6008], ["Ga", 0.1665, 0.6685, 0.5576], ["Ga", 0.3324, 0.9999, 0.5582], ["Ga", 0.1667, 0.1665, 0.5579], ["Ga", 0.3349, 0.5003, 0.5582], ["Ga", 0.4998, 0.833, 0.5577], ["Ga", 0.5005, 0.3335, 0.558], ["Ga", 0.6668, 0.6675, 0.5583], ["Ga", 0.8333, 0.9975, 0.5574], ["Ga", 0.6648, 0.1665, 0.5569], ["Ga", 0.833, 0.5004, 0.5588], ["Ga", 0.001, 0.8333, 0.5585], ["Ga", 0.004, 0.3368, 0.5572], ["N", 0.0, 0.5, 0.5438], ["N", 0.1667, 0.8333, 0.5438], ["N", 0.0, 0.0, 0.5438], ["N", 0.1667, 0.3333, 0.5438], ["N", 0.3333, 0.6667, 0.5438], ["N", 0.3333, 0.1667, 0.5438], ["N", 0.5, 0.5, 0.5438], ["N", 0.6667, 0.8333, 0.5438], ["N", 0.5, 0.0, 0.5438], ["N", 0.6667, 0.3333, 0.5438], ["N", 0.8333, 0.6667, 0.5438], ["N", 0.8333, 0.1667, 0.5438], ["Ga", 0.0, 0.5, 0.5009], ["Ga", 0.1667, 0.8333, 0.5009], ["Ga", 0.0, 0.0, 0.5009], ["Ga", 0.1667, 0.3333, 0.5009], ["Ga", 0.3333, 0.6667, 0.5009], ["Ga", 0.3333, 0.1667, 0.5009], ["Ga", 0.5, 0.5, 0.5009], ["Ga", 0.6667, 0.8333, 0.5009], ["Ga", 0.5, 0.0, 0.5009], ["Ga", 0.6667, 0.3333, 0.5009], ["Ga", 0.8333, 0.6667, 0.5009], ["Ga", 0.8333, 0.1667, 0.5009], ["N", 0.1667, 0.6667, 0.4869], ["N", 0.3333, 1.0, 0.4869], ["N", 0.1667, 0.1667, 0.4869], ["N", 0.3333, 0.5, 0.4869], ["N", 0.5, 0.8333, 0.4869], ["N", 0.5, 0.3333, 0.4869], ["N", 0.6667, 0.6667, 0.4869], ["N", 0.8333, 1.0, 0.4869], ["N", 0.6667, 0.1667, 0.4869], ["N", 0.8333, 0.5, 0.4869], ["N", 0.0, 0.8333, 0.4869], ["N", 1.0, 0.3333, 0.4869], ["Ga", 0.1667, 0.6667, 0.444], ["Ga", 0.3333, 1.0, 0.444], ["Ga", 0.1667, 0.1667, 0.444], ["Ga", 0.3333, 0.5, 0.444], ["Ga", 0.5, 0.8333, 0.444], ["Ga", 0.5, 0.3333, 0.444], ["Ga", 0.6667, 0.6667, 0.444], ["Ga", 0.8333, 1.0, 0.444], ["Ga", 0.6667, 0.1667, 0.444], ["Ga", 0.8333, 0.5, 0.444], ["Ga", 0.0, 0.8333, 0.444], ["Ga", 1.0, 0.3333, 0.444], ["N", 0.0, 0.5, 0.43], ["N", 0.1667, 0.8333, 0.43], ["N", 0.0, 0.0, 0.43], ["N", 0.1667, 0.3333, 0.43], ["N", 0.3333, 0.6667, 0.43], ["N", 0.3333, 0.1667, 0.43], ["N", 0.5, 0.5, 0.43], ["N", 0.6667, 0.8333, 0.43], ["N", 0.5, 0.0, 0.43], ["N", 0.6667, 0.3333, 0.43], ["N", 0.8333, 0.6667, 0.43], ["N", 0.8333, 0.1667, 0.43], ["Ga", 0.0, 0.5, 0.3871], ["Ga", 0.1667, 0.8333, 0.3871], ["Ga", 0.0, 0.0, 0.3871], ["Ga", 0.1667, 0.3333, 0.3871], ["Ga", 0.3333, 0.6667, 0.3871], ["Ga", 0.3333, 0.1667, 0.3871], ["Ga", 0.5, 0.5, 0.3871], ["Ga", 0.6667, 0.8333, 0.3871], ["Ga", 0.5, 0.0, 0.3871], ["Ga", 0.6667, 0.3333, 0.3871], ["Ga", 0.8333, 0.6667, 0.3871], ["Ga", 0.8333, 0.1667, 0.3871], ["N", 0.1667, 0.6667, 0.3731], ["N", 0.3333, 1.0, 0.3731], ["N", 0.1667, 0.1667, 0.3731], ["N", 0.3333, 0.5, 0.3731], ["N", 0.5, 0.8333, 0.3731], ["N", 0.5, 0.3333, 0.3731], ["N", 0.6667, 0.6667, 0.3731], ["N", 0.8333, 1.0, 0.3731], ["N", 0.6667, 0.1667, 0.3731], ["N", 0.8333, 0.5, 0.3731], ["N", 0.0, 0.8333, 0.3731], ["N", 1.0, 0.3333, 0.3731], ["H", 0.3333, 1.0, 0.3507], ["H", 0.1667, 0.1667, 0.3507], ["H", 0.3333, 0.5, 0.3507], ["H", 0.5, 0.8333, 0.3507], ["H", 0.6667, 0.6667, 0.3507], ["H", 0.6667, 0.1667, 0.3507], ["H", 0.8333, 0.5, 0.3507], ["H", 0.0, 0.8333, 0.3507], ["H", 1.0, 0.3333, 0.3507], ["Ga", 0.0015, 0.5, 0.9987], ["Ga", 0.1618, 0.8267, 0.0003], ["Ga", 0.9992, 0.9988, 0.008], ["Ga", 0.164, 0.3337, 0.0037], ["Ga", 0.3348, 0.665, 0.0006], ["Ga", 0.3344, 0.1692, 0.0008], ["Ga", 0.4985, 0.4962, 0.0007], ["Ga", 0.6645, 0.8296, 0.9998], ["Ga", 0.4897, 0.9938, 0.9975], ["Ga", 0.6669, 0.3337, 0.9967], ["Ga", 0.8287, 0.6638, 0.9999], ["Ga", 0.8256, 0.1646, 0.999], ["N", 0.1664, 0.6638, 0.0144], ["N", 0.3261, 0.9976, 0.0142], ["N", 0.1665, 0.1659, 0.0154], ["N", 0.3332, 0.4981, 0.0155], ["N", 0.5002, 0.8327, 0.0141], ["N", 0.5032, 0.3317, 0.0143], ["N", 0.6643, 0.6644, 0.0144], ["N", 0.832, 0.0007, 0.0143], ["N", 0.6604, 0.1649, 0.0125], ["N", 0.8329, 0.4983, 0.013], ["N", 0.9963, 0.8301, 0.0146], ["N", 0.9929, 0.3305, 0.014], ["Ga", 0.1667, 0.6657, 0.0568], ["Ga", 0.333, 0.9996, 0.0565], ["Ga", 0.1687, 0.1679, 0.0583], ["Ga", 0.3345, 0.501, 0.0574], ["Ga", 0.4998, 0.8337, 0.0564], ["Ga", 0.5017, 0.3335, 0.0567], ["Ga", 0.6662, 0.6664, 0.0568], ["Ga", 0.8311, 0.0004, 0.0575], ["Ga", 0.6648, 0.1668, 0.0556], ["Ga", 0.8328, 0.4987, 0.0559], ["Ga", 0.9997, 0.8309, 0.0577], ["Ga", 0.9979, 0.3333, 0.0567], ["N", 0.0, 0.5, 0.0709], ["N", 0.1667, 0.8333, 0.0709], ["N", 0.0, 0.0, 0.0709], ["N", 0.1667, 0.3333, 0.0709], ["N", 0.3333, 0.6667, 0.0709], ["N", 0.3333, 0.1667, 0.0709], ["N", 0.5, 0.5, 0.0709], ["N", 0.6667, 0.8333, 0.0709], ["N", 0.5, 0.0, 0.0709], ["N", 0.6667, 0.3333, 0.0709], ["N", 0.8333, 0.6667, 0.0709], ["N", 0.8333, 0.1667, 0.0709], ["Ga", 0.0, 0.5, 0.1138], ["Ga", 0.1667, 0.8333, 0.1138], ["Ga", 0.0, 0.0, 0.1138], ["Ga", 0.1667, 0.3333, 0.1138], ["Ga", 0.3333, 0.6667, 0.1138], ["Ga", 0.3333, 0.1667, 0.1138], ["Ga", 0.5, 0.5, 0.1138], ["Ga", 0.6667, 0.8333, 0.1138], ["Ga", 0.5, 0.0, 0.1138], ["Ga", 0.6667, 0.3333, 0.1138], ["Ga", 0.8333, 0.6667, 0.1138], ["Ga", 0.8333, 0.1667, 0.1138], ["N", 0.1667, 0.6667, 0.1278], ["N", 0.3333, 1.0, 0.1278], ["N", 0.1667, 0.1667, 0.1278], ["N", 0.3333, 0.5, 0.1278], ["N", 0.5, 0.8333, 0.1278], ["N", 0.5, 0.3333, 0.1278], ["N", 0.6667, 0.6667, 0.1278], ["N", 0.8333, 1.0, 0.1278], ["N", 0.6667, 0.1667, 0.1278], ["N", 0.8333, 0.5, 0.1278], ["N", 0.0, 0.8333, 0.1278], ["N", 1.0, 0.3333, 0.1278], ["Ga", 0.1667, 0.6667, 0.1707], ["Ga", 0.3333, 1.0, 0.1707], ["Ga", 0.1667, 0.1667, 0.1707], ["Ga", 0.3333, 0.5, 0.1707], ["Ga", 0.5, 0.8333, 0.1707], ["Ga", 0.5, 0.3333, 0.1707], ["Ga", 0.6667, 0.6667, 0.1707], ["Ga", 0.8333, 1.0, 0.1707], ["Ga", 0.6667, 0.1667, 0.1707], ["Ga", 0.8333, 0.5, 0.1707], ["Ga", 0.0, 0.8333, 0.1707], ["Ga", 1.0, 0.3333, 0.1707], ["N", 0.0, 0.5, 0.1847], ["N", 0.1667, 0.8333, 0.1847], ["N", 0.0, 0.0, 0.1847], ["N", 0.1667, 0.3333, 0.1847], ["N", 0.3333, 0.6667, 0.1847], ["N", 0.3333, 0.1667, 0.1847], ["N", 0.5, 0.5, 0.1847], ["N", 0.6667, 0.8333, 0.1847], ["N", 0.5, 0.0, 0.1847], ["N", 0.6667, 0.3333, 0.1847], ["N", 0.8333, 0.6667, 0.1847], ["N", 0.8333, 0.1667, 0.1847], ["Ga", 0.0, 0.5, 0.2276], ["Ga", 0.1667, 0.8333, 0.2276], ["Ga", 0.0, 0.0, 0.2276], ["Ga", 0.1667, 0.3333, 0.2276], ["Ga", 0.3333, 0.6667, 0.2276], ["Ga", 0.3333, 0.1667, 0.2276], ["Ga", 0.5, 0.5, 0.2276], ["Ga", 0.6667, 0.8333, 0.2276], ["Ga", 0.5, 0.0, 0.2276], ["Ga", 0.6667, 0.3333, 0.2276], ["Ga", 0.8333, 0.6667, 0.2276], ["Ga", 0.8333, 0.1667, 0.2276], ["N", 0.1667, 0.6667, 0.2416], ["N", 0.3333, 1.0, 0.2416], ["N", 0.1667, 0.1667, 0.2416], ["N", 0.3333, 0.5, 0.2416], ["N", 0.5, 0.8333, 0.2416], ["N", 0.5, 0.3333, 0.2416], ["N", 0.6667, 0.6667, 0.2416], ["N", 0.8333, 1.0, 0.2416], ["N", 0.6667, 0.1667, 0.2416], ["N", 0.8333, 0.5, 0.2416], ["N", 0.0, 0.8333, 0.2416], ["N", 1.0, 0.3333, 0.2416], ["H", 0.3333, 1.0, 0.264], ["H", 0.1667, 0.1667, 0.264], ["H", 0.3333, 0.5, 0.264], ["H", 0.5, 0.8333, 0.264], ["H", 0.6667, 0.6667, 0.264], ["H", 0.6667, 0.1667, 0.264], ["H", 0.8333, 0.5, 0.264], ["H", 0.0, 0.8333, 0.264], ["H", 1.0, 0.3333, 0.264], ["N", 0.6762, 0.0993, 0.7164], ["Lu", 0.8227, 0.8175, 0.9304], ["O", 0.6885, 0.0116, 0.7752], ["O", 0.0111, 0.929, 0.8686], ["Lu", 0.6267, 0.9761, 0.9366], ["O", 0.2534, 0.1515, 0.7674], ["Lu", 0.3451, 0.422, 0.8191], ["O", 0.7888, 0.3247, 0.8206], ["O", 0.3502, 0.2007, 0.6538], ["O", 0.8587, 0.6831, 0.9005], ["O", 0.4852, 0.4726, 0.9614], ["O", 0.646, 0.8519, 0.6568], ["Lu", 0.797, 0.7709, 0.8613], ["O", 0.2036, 0.3385, 0.6552], ["O", 0.5342, 0.6196, 0.8375], ["Lu", 0.7717, 0.9703, 0.7332], ["Lu", 0.0311, 0.9836, 0.7568], ["O", 0.5573, 0.5038, 0.6539], ["Lu", 0.4836, 0.6407, 0.8816], ["Lu", 0.6224, 0.1268, 0.8015], ["O", 0.9415, 0.2493, 0.6802], ["O", 0.2345, 0.3411, 0.7126], ["O", 0.3588, 0.1385, 0.8999], ["Lu", 0.4956, 0.3254, 0.9322], ["O", 0.1565, 0.3021, 0.906], ["Lu", 0.4432, 0.8054, 0.6797], ["O", 0.4128, 0.5894, 0.6889], ["Lu", 0.2938, 0.0168, 0.7395], ["Lu", 0.4069, 0.3678, 0.6855], ["O", 0.6174, 0.573, 0.7811], ["N", 0.4578, 0.9721, 0.9575], ["O", 0.3255, 0.6381, 0.961], ["O", 0.784, 0.9155, 0.832], ["Lu", 0.7694, 0.6424, 0.7448], ["O", 0.1967, 0.5545, 0.7277], ["Lu", 0.0273, 0.7596, 0.8032], ["O", 0.1324, 0.6413, 0.7949], ["O", 0.3357, 0.1795, 0.9605], ["Lu", 0.1647, 0.1252, 0.8873], ["N", 0.6801, 0.8326, 0.8944], ["O", 0.0616, 0.9708, 0.8035], ["O", 0.987, 0.0013, 0.6551], ["Lu", 0.3538, 0.0394, 0.6763], ["O", 0.0092, 0.5105, 0.9581], ["Lu", 0.002, 0.4159, 0.8073], ["O", 0.6894, 0.298, 0.6555], ["Lu", 0.7683, 0.3107, 0.737], ["O", 0.9345, 0.1901, 0.8656], ["Lu", 0.117, 0.3258, 0.7521], ["Lu", 0.4079, 0.5925, 0.7373], ["Lu", 0.7125, 0.0158, 0.8657], ["O", 0.6786, 0.3587, 0.9548], ["O", 0.4295, 0.2135, 0.7163], ["O", 0.2408, 0.8441, 0.9016], ["Lu", 0.1917, 0.6711, 0.9332], ["O", 0.1423, 0.808, 0.9603], ["O", 0.3259, 0.4329, 0.7725], ["Lu", 0.6454, 0.6861, 0.6825], ["O", 0.0486, 0.2527, 0.7972], ["O", 0.0169, 0.0149, 0.9296], ["Lu", 0.2926, 0.9909, 0.9399], ["O", 0.561, 0.5158, 0.7225], ["O", 0.8775, 0.6512, 0.8379], ["O", 0.0184, 0.5511, 0.8977], ["O", 0.6884, 0.8438, 0.9603], ["O", 0.8134, 0.8462, 0.7674], ["Lu", 0.3451, 0.8113, 0.8095], ["Lu", 0.3206, 0.4696, 0.9374], ["O", 0.2185, 0.2052, 0.843], ["Lu", 0.705, 0.4635, 0.8083], ["O", 0.0852, 0.8229, 0.7542], ["O", 0.8259, 0.8117, 0.7107], ["O", 0.5055, 0.0007, 0.6541], ["Lu", 0.0505, 0.7447, 0.8746], ["O", 0.2885, 0.5888, 0.9016], ["Lu", 0.4629, 0.3421, 0.758], ["O", 0.8311, 0.6797, 0.6558], ["Lu", 0.7261, 0.1331, 0.6722], ["O", 0.9594, 0.3864, 0.7607], ["Lu", 0.1713, 0.4855, 0.6801], ["N", 0.5271, 0.9685, 0.8373], ["O", 0.0112, 0.5078, 0.6548], ["Lu", 0.0519, 0.6095, 0.7466], ["N", 0.8616, 0.524, 0.7175], ["Lu", 0.9981, 0.1875, 0.9375], ["O", 0.2956, 0.6617, 0.6514], ["O", 0.1407, 0.0157, 0.709], ["Lu", 0.9978, 0.0967, 0.8285], ["Lu", 0.006, 0.8499, 0.6801], ["O", 0.4643, 0.311, 0.8108], ["O", 0.4478, 0.7429, 0.7766], ["Lu", 0.4083, 0.9949, 0.8741], ["Lu", 0.2895, 0.0935, 0.8099], ["O", 0.8337, 0.6715, 0.9601], ["O", 0.1547, 0.3187, 0.9642], ["N", 0.3969, 0.9926, 0.7813], ["N", 0.1803, 0.8631, 0.6576], ["Lu", 0.8576, 0.5298, 0.9336], ["O", 0.2151, 0.8695, 0.8384], ["O", 0.6354, 0.3058, 0.7701], ["O", 0.1905, 0.4786, 0.8381], ["O", 0.8097, 0.1449, 0.9582], ["Lu", 0.0944, 0.4179, 0.8784], ["Lu", 0.5026, 0.9262, 0.7471], ["Lu", 0.8338, 0.4981, 0.6716], ["O", 0.984, 0.1238, 0.7332], ["O", 0.4729, 0.4708, 0.9037], ["O", 0.5951, 0.0587, 0.8971], ["Lu", 0.6407, 0.7778, 0.7975], ["Lu", 0.0739, 0.1653, 0.6873], ["O", 0.8727, 0.5854, 0.7788], ["O", 0.3587, 0.8982, 0.7123], ["O", 0.564, 0.7992, 0.7202]]}, "definitions": "The barrier for holes is the channel's valence edge less the insulator's, and that for electrons is the insulator's conduction edge less the channel's. By our own rule, the glass's valence edge passes over one filled level for every 20 anions, which in oxides usually puts it 0.2 to 0.7 eV under the highest, and with nitrogen can put it further. Its conduction edge passes over up to as many empty levels that are spread over fewer than ten atoms.", "run_times": ["r²SCAN and HSE06 on the channel's crystal (4 atoms): 11 s on 16 vCPUs (Intel Xeon).", "melt, quench and vibrations of the glass with PET-MAD, 6 runs (102 atoms): 1,807 to 3,813 s each on 4 vCPUs (AMD EPYC).", "r²SCAN relaxation of the glass in the DFT code, 6 runs (102 atoms): 217 to 695 s each on 16 vCPUs (AMD EPYC).", "levels of the glass in the DFT code, once with HSE06 and twice with dielectric-dependent PBE0, 6 runs (102 atoms): 584 to 1,230 s each on 16 vCPUs (AMD EPYC, Intel Xeon).", "melt and quench of the insulator on the channel with PET-MAD, 10 runs (281 atoms): 1,352 to 1,628 s each on 16 vCPUs (AMD EPYC).", "r²SCAN relaxation of the stack in the DFT code, 10 runs (371 atoms): 505 to 1,163 s each on 16 vCPUs (AMD EPYC, Intel Xeon)."]}